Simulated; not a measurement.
{"formula": "Co3Sn2S2", "space_group": "R-3m", "property": "sound speeds, the Debye temperature, and rough estimates of the thermal conductivity", "method": {"name": "Christoffel's equation for sound, starting from the crystal as relaxed in PBE", "program": "dft", "run_in": "PBE", "by_quantity": ["Debye temperature, longitudinal speed of sound, transverse speed of sound: PBE, from the elastic constants"], "in_general": "The elastic constants, from strained cells in the ground state's own method, give the speeds and the Debye temperature. Cahill's model gives the conductivity of a glass, and Slack's formula a rough one for the crystal, with no scattering calculated and the anharmonicity guessed from Poisson's ratio. In our test on 51 measured crystals, with r²SCAN's elastic constants, Slack's was typically off by a factor of 2.6, either way. The ground state's own program gives the stresses. Our own scripts fit the elastic constants to them, and apply the published formulas.", "caveats": ["The ground state's runs didn't search the filling of the open d or f shell, so a state of lower energy, perhaps with a gap, may have been missed."]}, "structure": {"cell": {"a": 5.391, "c": 13.165}, "sites": [["Co", "9d", 0.5, 0, 0.5], ["Sn", "3a", 0, 0, 0], ["Sn", "3b", 0, 0, 0.5], ["S", "6c", 0, 0, 0.2804]], "relaxed_in": "PBE", "starting_structure": "a measured one from the Crystallography Open Database"}, "values": {"longitudinal_sound_speed_of_a_polycrystal_in_km/s": 4.97, "shear_sound_speed_of_a_polycrystal_in_km/s": 2.81, "Debye_mean_of_the_sound_speeds_in_km/s": 3.11, "highest_sound_speed_in_any_direction_in_km/s": 5.24, "lowest_sound_speed_in_any_direction_in_km/s": 2.49, "acoustic_impedance_of_a_polycrystal_in_MRayl": 35.7, "Debye_temperature_from_the_elastic_constants_in_K": 369, "least_lattice_thermal_conductivity_at_300_K_by_Cahill's_model_in_W/(m_K)": 0.85, "lattice_thermal_conductivity_at_300_K_by_Slack's_formula_in_W/(m_K)": null}, "notes_on_the_results": {"notes": ["Sound, from the elastic constants by the DFT code's PBE: in a polycrystal 4.97 km/s lengthwise and 2.81 in shear, from a bulk modulus of 102 GPa, a shear modulus of 56.7 GPa and a density of 7.19 g/cm³. Its acoustic impedance is 35.7 MRayl.", "The three waves' speeds in km/s are 4.87, 3.03 and 2.49 along a; 5.24, 2.93 and 2.93 along c. Over all directions they range from 2.49 to 5.24.", "Debye temperature: 369 K, from a mean speed of 3.11 km/s, which is over the single crystal's directions and weights the slowest waves most.", "Cahill's model gives 0.85 W/(m K) at 300 K for the conductivity that its lattice would have as a glass, which is roughly the least that it could have.", "In PBE it is a metal, whose electrons carry and scatter heat, so Slack's estimate is left out."]}, "run_times": {"this_calculation": ["PBE relaxation in a fixed cell for the elastic constants, 5 runs (7 atoms, 13×13×13 k-mesh, spin-polarised): from 1.8 min (5 steps) to 4.8 min (3 steps) on 16 vCPUs, summing to 16 min."]}}